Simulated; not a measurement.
{"formula": "Fe0.5Ta0.5B", "space_group": "Cmcm", "property": "random alloy", "of": {"alloy": "Fe1-xTaxB", "x": 0.5}, "method": {"name": "r²SCAN on a special quasirandom cell of 60 atoms, at 0 K and without the entropy of mixing", "program": "The DFT code, and icet 4.0 for the arrangement", "known_error": "We have no test on such alloys, and in our tests on eight alloys of two metals, the mixing energy missed the measured or fitted one by 17 meV per atom on average, and by 48 in Cu–Au."}, "notes": ["The cell's spins were started in the ferromagnetic order that was found for FeB. No other start was tried, so a lower state may exist, and a real alloy's spins may be disordered. The mixing energy is taken from each end member's own lowest state, which for TaB has no moments.", "In our tests on metals, r²SCAN made strong magnets' moments 14% too large on average, and gave moments to many that have no magnetic order, which can also shift a mixing energy.", "The formation energy is relative to bcc Ta, ferromagnetic bcc Fe and α-rhombohedral B.", "r²SCAN puts the magnetic metals Cr, Fe and Co too low in energy beside many of their compounds, so one that has been made can seem unstable, most of all where that element is among its competing phases. In our tests, the formation energies of CoSb, Co₂P, Zr₂Co, HfCo₂, FeGe, FeSi and Cr₃Si lay about 0.1 to 0.2 eV per atom above measured ones, but those of Pt's alloys with Cr or Fe (CrPt₃, FePt, FePt₃ and Fe₃Pt) lay about as far below."], "values": {"mixing_energy_meV_per_atom": 143.9, "interaction_parameter_eV_per_shared_site": 1.151, "formation_energy_eV_per_atom": -0.431, "net_spin_moment_μB_per_atom": 0.59, "mean_sizes_of_spin_moments_in_atomic_spheres_μB": {"Fe": 2.43}, "density_g_per_cm3": 10.73, "volume_Å3_per_atom": 10.0, "volume_above_vegards_law_percent": 4.6}, "structure": {"cell": {"a": 3.172, "b": 8.302, "c": 3.037}, "sites": [[{"Fe": 0.5, "Ta": 0.5}, "4c", 0, 0.1448, 0.25], ["B", "4c", 0, 0.4404, 0.25]], "relaxed_in": "r²SCAN", "starting_structure": "one between the relaxed FeB and TaB, both begun in the structure of FeB, which is a calculated one from the Materials Project"}, "ground_state": {"method": "r²SCAN", "program": "dft", "energy_above_hull_meV_per_atom": 162}, "notes_on_the_results": {"notes": ["Among measured and predicted phases the hull is of TaFeB2 (Pnma), and lies 18 meV per atom below the end members in this structure, from which the mixing energy is taken.", "The mixing energy takes the end members on the cell's own k-points, and would be 143.9 meV per atom with them on their usual meshes. In our tests on small cells of metals, the k-points left errors of up to 4 meV per atom in the mixing energy.", "The structure is the supercell's average, in FeB's symmetry, and the atoms lie up to 0.16 Å from its sites. A learned potential took the relaxation's first steps, and DFT finished it.", "The crystal lies 162 meV per atom above another structure of this formula, one built by analogy with a form of TaNiB₂, in space group Pnma. That structure has a formation energy of −0.593 eV per atom and 9.7 Å³ per atom, and is listed with 16 atoms in its primitive cell. On its own mesh of k-points, that structure's gap is zero in r²SCAN."]}, "run_times": {"this_property": ["r²SCAN single point, 12 runs: from 6 s (4 atoms, 270 k-points, spin-polarised) to 12 s (8 atoms, 720 k-points, spin-polarised, light settings) on 4 vCPUs (AMD EPYC), summing to 1.8 min.", "r²SCAN single point, 8 runs (spin-polarised): from 4 s (8 atoms, 720 k-points, light settings) to 7 s (8 atoms, 1,352 k-points) on 16 vCPUs (AMD EPYC), summing to 45 s.", "r²SCAN relaxation, 6 runs (spin-polarised): from 7 s (4 atoms, 1,200 k-points, 7 steps) to 17 s (16 atoms, 330 k-points, 9 steps) on 16 vCPUs (AMD EPYC), summing to 63 s.", "r²SCAN relaxation, 2 runs (4 atoms, 1,200 k-points): 6 s (2 steps) and 24 s (8 steps) on 4 vCPUs (AMD EPYC).", "r²SCAN single point with band energies (4 atoms, 6,912 k-points, bands at 1,002 k-points, spin-polarised): 8 s on 16 vCPUs (AMD EPYC).", "The learned potential PET-MAD, first guess at the structure, which DFT may not use (4 atoms): 9 s on 4 vCPUs (AMD EPYC).", "r²SCAN single point, 5 runs (4 atoms): from 4 s (200 k-points, spin-polarised) to 6 s (972 k-points, spin-polarised, light settings) on 4 vCPUs (AMD EPYC), summing to 23 s.", "r²SCAN single point, 3 runs: from 11 s (4 atoms, 2,700 k-points) to 3.6 min (60 atoms, 180 k-points, spin-polarised) on 16 vCPUs (AMD EPYC), summing to 4.0 min.", "r²SCAN relaxation, 3 runs (4 atoms): from 5 s (270 k-points, 6 steps) to 6 s (864 k-points, 4 steps) on 4 vCPUs (AMD EPYC), summing to 16 s.", "r²SCAN relaxation, 2 runs: 8 s (4 atoms, 4,480 k-points, 6 steps) and 4.6 min (60 atoms, 80 k-points, spin-polarised, 5 steps) on 16 vCPUs.", "r²SCAN single point with band energies (4 atoms, 972 k-points, bands at 704 k-points): 6 s on 4 vCPUs (AMD EPYC).", "The learned potential PET-OMat, relaxations of the shaken end members, with the choice of their supercell (60 atoms): 17 s on 4 vCPUs (AMD EPYC).", "icet and the learned potential PET-OMat, search for a special quasirandom structure, and its relaxation to start DFT from (60 atoms): 24 s on 4 vCPUs (AMD EPYC).", "Together these used 3.1 vCPU-hours.", "Its runs, timed or not, include those on its pure end members."]}}